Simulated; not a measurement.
{"formula": "TiCu6Al6", "space_group": "Immm", "property": "relaxed structure and formation energy", "method": {"name": "r²SCAN", "program": "dft", "known_error": "On alloys and other crystals with few anions or none in our tests, it missed measured formation enthalpies by 0.05 eV per atom and volumes by 1.5% on average. Its competing phases and elements may have used any of our builds. Put on one zero, their energies agreed within 0.13 meV per atom in nine of ten, but about one magnetic run in fifty ended in another state."}, "notes": ["A learned potential took the relaxation's first steps, and DFT finished it. No distortion of lower symmetry was looked for, except any that an order of spins or orbitals brings, so the crystal may be unstable against one.", "The hull is built from a list of measured and predicted phases of these elements, in the same method. Most of those were relaxed by a learned potential and then loosely by DFT, which in a few left the potential's cell as it was.", "In our tests the cohesive energies of 22 transition metals missed by 0.4 eV per atom on average, and a compound carries its elements' errors in proportion.", "The states at the Fermi level are averaged over about 0.1 eV.", "A label such as Cu1 counts that element's sites, in the structure's order.", "The formation energy is relative to ω-Ti (lower in r²SCAN than its usual form), fcc Cu and fcc Al.", "Our list of phases has no other structure of this formula, so none was compared.", "r²SCAN can give a metal moments that are too large, or that the real one lacks, and can choose the wrong order."], "values": {"formation_energy_eV_per_atom": -0.313, "energy_above_hull_meV_per_atom": 0, "cohesive_energy_eV_per_atom": 4.13, "band_gap_eV": 0.0, "states_at_fermi_level_per_eV_per_atom": 0.24, "unenhanced_sommerfeld_coefficient_mJ_per_K2_per_mol_of_atoms": 0.57, "density_g_per_cm3": 5.58, "volume_Å3_per_atom": 13.53, "magnetic_order": "antiferromagnetic", "kind_of_order_is_decided_in_this_method": true, "net_moment_μB_per_formula_unit": 0.0, "dimensions_of_bonding": 3, "is_polar": false, "nearest_neighbours_Å": {"Cu–Cu": 2.45, "Cu–Al": 2.5, "Ti–Al": 2.85}, "neighbours": {"Ti": "8 Al (2 at 2.85, 2 at 2.88 and 4 at 2.90 Å) and 12 Cu (4 at 3.19 and 8 at 3.23 Å)", "Cu1": "4 Cu at 2.45 Å, 6 Al (2 at 2.50, 2 at 2.57 and 2 at 2.62 Å) and 2 Ti at 3.19 Å [distorted icosahedron]", "Cu2": "4 Cu (2 at 2.45 and 2 at 2.48 Å), 6 Al (2 at 2.51, 2 at 2.55 and 2 at 2.57 Å) and 2 Ti at 3.23 Å [icosahedron]", "Al1": "6 Cu (4 at 2.57 and 2 at 2.62 Å), 7 Al (1 at 2.67, 2 at 3.03 and 4 at 3.12 Å) and 1 Ti at 2.85 Å", "Al2": "6 Cu (4 at 2.55 and 2 at 2.57 Å), 7 Al (1 at 2.70, 2 at 2.83 and 4 at 3.12 Å) and 1 Ti at 2.88 Å", "Al3": "6 Cu (2 at 2.50 and 4 at 2.51 Å), 5 Al (2 at 2.83, 1 at 3.02 and 2 at 3.03 Å) and 2 Ti at 2.90 Å"}, "lowest_mixture_of_other_formulas": [{"formula": "Cu9Al4", "space_group": "P-43m", "share_of_atoms": 0.4, "formation_energy_eV_per_atom": -0.23, "structure_is_from": "the Materials Project"}, {"formula": "Ti2CuAl5", "space_group": "P4/mmm", "share_of_atoms": 0.308, "formation_energy_eV_per_atom": -0.44, "structure_is_from": "our own calculations"}, {"formula": "CuAl", "space_group": "C2/m", "share_of_atoms": 0.292, "formation_energy_eV_per_atom": -0.238, "structure_is_from": "the Materials Project"}], "energy_above_that_mixture_meV_per_atom": -16}, "structure": {"cell": {"a": 4.961, "b": 8.382, "c": 8.46}, "sites": [["Ti", "2a", 0, 0, 0], ["Cu", "4h", 0, 0.2615, 0.5], ["Cu", "8k", 0.25, 0.25, 0.25], ["Al", "4g", 0, 0.3405, 0], ["Al", "4i", 0, 0, 0.3406], ["Al", "4j", 0.5, 0, 0.1784]], "relaxed_in": "r²SCAN", "before_relaxation": {"source": "a guess, made by putting other elements into another crystal's structure, and relaxing or resizing it with learned potentials", "space_group": "Immm", "cell": {"a": 4.958, "b": 8.362, "c": 8.476}, "sites": [["Ti", "2a", 0, 0, 0], ["Cu", "4h", 0, 0.2607, 0.5], ["Cu", "8k", 0.25, 0.25, 0.25], ["Al", "4g", 0, 0.3415, 0], ["Al", "4i", 0, 0, 0.3403], ["Al", "4j", 0.5, 0, 0.1773]]}}, "notes_on_the_results": {"notes": ["The relaxed crystal is itself among the listed phases, one built by analogy with a form of PaCu₆Al₆."]}, "run_times": {"relaxation_and_ground_state": ["The learned potential PET-MAD, first guess at the structure, which DFT may not use (13 atoms): 13 s on 4 vCPUs (AMD EPYC).", "r²SCAN single point, 3 runs (13 atoms): from 10 s (180 k-points, light settings) to 19 s (180 k-points, spin-polarised, light settings) on 4 vCPUs (AMD EPYC), summing to 40 s.", "r²SCAN single point, 5 runs (spin-polarised): from 9 s (13 atoms, 256 k-points, light settings) to 39 s (26 atoms, 250 k-points) on 16 vCPUs (AMD EPYC), summing to 98 s.", "r²SCAN relaxation, 3 runs (spin-polarised): from 21 s (13 atoms, 256 k-points, 5 steps) to 64 s (26 atoms, 250 k-points, 4 steps) on 16 vCPUs, summing to 1.9 min.", "r²SCAN single point (26 atoms, 128 k-points, spin-polarised, light settings): 2.3 min on 16 vCPUs (AMD EPYC).", "r²SCAN single point with band energies (26 atoms, 250 k-points, bands at 116 k-points, spin-polarised): 63 s on 16 vCPUs (AMD EPYC).", "Together these used 1.9 vCPU-hours."]}}